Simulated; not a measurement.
{"formula": "ScNiGa", "space_group": "Pnma", "property": "Bader charges", "method": {"name": "r²SCAN, with Bader's analysis of the density", "program": "our DFT code", "known_error": "In our tests on over 100 crystals, our DFT code's and VASP's mean charges of an element differed by 0.01 e in the median, and by about 0.3 e at most, in perchlorates, where our DFT code's match a calculation with all the electrons."}, "notes": ["A Bader charge is not an oxidation state: in a salt it's usually smaller, and in an alloy it also counts how the atoms share the space.", "Our own script averages the atoms' charges, and gives any maximum of the density on a bond between two like atoms of a non-metal or metalloid to those atoms.", "Electrons between the atoms, as in an electride, count as an atom's unless the density has a maximum there."], "caution": "The crystal's structure or ground state is in some doubt; see the notes after the results.", "values": {"mean_charges_e": {"Sc": 1.56, "Ni": -1.06, "Ga": -0.49}, "mean_basin_volumes_Å3": {"Sc": 11.1, "Ni": 17.8, "Ga": 17.7}}, "structure": {"cell": {"a": 6.308, "b": 4.135, "c": 7.144}, "sites": [["Sc", "4c", 0.0147, 0.25, 0.199], ["Ni", "4c", 0.2769, 0.25, 0.9027], ["Ga", "4c", 0.1794, 0.25, 0.5754]], "relaxed_in": "r²SCAN", "starting_structure": "a calculated one from the Open Quantum Materials Database"}, "ground_state": {"method": "r²SCAN", "program": "our DFT code", "energy_above_hull_meV_per_atom": 0, "magnetic_order": "none"}, "notes_on_the_results": {"notes": ["The remaining notes are on the crystal's structure and ground state.", "Learned potentials relaxed some other structures of this formula and put them higher, and DFT didn't calculate them, so one may still be lower."]}, "run_times": {"this_property": ["Our DFT code, r²SCAN single point with Bader charges (12 atoms, 480 k-points): 61 s on 4 vCPUs (Intel Xeon)."]}}